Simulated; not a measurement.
{"formula": "LiLaPdGe2", "space_group": "I-4m2", "property": "electric field gradients and quadrupole couplings", "method": {"name": "r²SCAN", "program": "our DFT code", "known_error": "In our tests on 74 crystals, 83 quadrupole couplings of various elements lay typically 10% from the measured ones, and within 25% four times in five, though small ones can be far off."}, "notes": ["The gradients are for atoms at rest. Vzz is the tensor's principal value of largest size. A coupling is the size of eQVzz/h, for the isotope's tabulated quadrupole moment Q (Stone, IAEA, INDC(NDS)-0833, 2021).", "The gradient at Pd is what is left of large parts that cancel. In our repeats of gradients over 0.3 × 10²¹ V/m² that passed our other checks, our DFT code's and VASP's sizes differed by over a quarter at 3 of 36 sites of Pd and 12 of 55 of Pt."], "caution": "Some of these results are doubtful; see the notes after them.", "structure": {"cell": {"a": 4.28, "c": 10.57}, "sites": [["Li", "2a", 0, 0, 0], ["La", "2c", 0, 0.5, 0.25], ["Pd", "2b", 0, 0, 0.5], ["Ge", "4f", 0, 0.5, 0.6321]], "relaxed_in": "r²SCAN", "starting_structure": "a calculated one from the Alexandria database"}, "values": {"sites": {"Li": {"Vzz_1e21_V_per_m2": -0.02}, "La": {"Vzz_1e21_V_per_m2": 4.98, "asymmetry": 0.0, "Vzz_axis": "along c", "isotope": "139La", "quadrupole_coupling_size_MHz": 24.8, "highest_NQR_line_MHz": 5.31}, "Pd": {"Vzz_1e21_V_per_m2": -0.58, "asymmetry": 0.0, "isotope": "105Pd", "quadrupole_coupling_size_MHz": 9.28, "highest_NQR_line_MHz": 2.78}, "Ge": {"Vzz_1e21_V_per_m2": 5.83, "asymmetry": 0.63, "isotope": "73Ge", "quadrupole_coupling_size_MHz": 27.6, "highest_NQR_line_MHz": 4.45}}}, "ground_state": {"method": "r²SCAN", "program": "our DFT code", "energy_above_hull_meV_per_atom": 0, "magnetic_order": "none"}, "notes_on_the_results": {"notes": ["At Li, Pd and Ge, a coarser mesh of k-points may change the gradient by up to a quarter, or by 0.04 × 10²¹ V/m² where it is small.", "At Li the asymmetry comes out as 0.00, and 7Li's coupling and highest NQR line as 0.02 and 0.01 MHz. Only Vzz is given as a value, and it shows only that the gradient is near zero, since in a metal so small a one may be mostly the k-mesh's noise."]}, "run_times": {"this_property": ["Our DFT code, r²SCAN single point with electric field gradients, 2 runs (5 atoms): 31 s (1,944 k-points) and 58 s (4,000 k-points) on 4 vCPUs (Intel Xeon)."]}}